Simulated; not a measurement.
{"formula": "MnNiZn", "space_group": "Imm2", "property": "electric field gradients and quadrupole couplings", "method": {"name": "r²SCAN", "program": "our DFT code", "known_error": "In our tests on 74 crystals, none a known magnet or with a U, 83 quadrupole couplings lay typically 10% from the measured ones, but small ones can be far off, and in four salts with nearly degenerate d orbitals Fe's Mössbauer splittings were mostly 1.6 to 3 times too large."}, "notes": ["The gradients are for atoms at rest. Vzz is the tensor's principal value of largest size. A coupling is the size of eQVzz/h, for the isotope's tabulated quadrupole moment Q (Stone, IAEA, INDC(NDS)-0833, 2021).", "The gradient at Ni is less sure than the known error says. In our repeats of gradients over 0.3 × 10²¹ V/m² that passed our other checks, our DFT code's and VASP's sizes differed by over a quarter at 17 of 48 sites of Ni and 12 of 44 of Ir, against 4% of all others.", "The gradients are those of the magnetic state, whose order, uneven filling of the orbitals or slight distortion can give a site a gradient or an asymmetry that the structure's symmetry forbids. Where it makes a site's atoms differ, the largest is given. An NQR line leaves out the hyperfine field of that order, which would split it.", "The remaining notes are on the crystal's structure and ground state.", "r²SCAN can give a metal moments that are too large, or that the real one lacks, and can choose the wrong order.", "r²SCAN's large moments on Mn made several metals' volumes over 5% too large in our tests."], "caution": "Some of these results are doubtful; see the notes after them.", "structure": {"cell": {"a": 2.846, "b": 3.257, "c": 8.202}, "sites": [["Mn", "2a", 0, 0, 0], ["Ni", "2a", 0, 0, 0.3412], ["Zn", "2a", 0, 0, 0.6808]], "relaxed_in": "r²SCAN", "starting_structure": "a calculated one from the Alexandria database"}, "values": {"sites": {"Mn": {"Vzz_1e21_V_per_m2": -0.55, "asymmetry": 0.14, "Vzz_axis": "along a", "isotope": "55Mn", "quadrupole_coupling_size_MHz": 4.42, "highest_NQR_line_MHz": 1.32}, "Ni": {"Vzz_1e21_V_per_m2": -2.69, "asymmetry": 0.78, "isotope": "61Ni", "quadrupole_coupling_size_MHz": 10.5, "highest_NQR_line_MHz": 5.78}, "Zn": {"Vzz_1e21_V_per_m2": -2.12, "asymmetry": 0.39, "isotope": "67Zn", "quadrupole_coupling_size_MHz": 6.26, "highest_NQR_line_MHz": 1.83}}}, "ground_state": {"method": "r²SCAN", "program": "our DFT code", "energy_above_hull_meV_per_atom": 16, "magnetic_order": "ferromagnetic"}, "notes_on_the_results": {"notes": ["By Löwdin's projections, Mn's d orbitals hold 5.71 electrons, and dxy + dx²−y² − (dxz + dyz)/2 − dz² is −0.01, with z along the axis of Vzz. These counts move charge from anions to cations, so they compare only between sites with like neighbours, and to about 0.03 electron. A positive imbalance makes Vzz more positive, but uneven p orbitals, which aren't counted, often outweigh it.", "At Ni and Zn, a coarser mesh of k-points may change the gradient by up to a quarter, or by 0.04 × 10²¹ V/m² where it is small."]}, "run_times": {"this_property": ["Our DFT code, r²SCAN single point with electric field gradients, 2 runs (3 atoms, spin-polarised): 55 s (10,800 k-points) and 2.4 min (30,375 k-points) on 16 vCPUs (AMD EPYC).", "Our DFT code, r²SCAN single point (3 atoms, 5,400 k-points, spin-polarised): 90 s on 4 vCPUs (AMD EPYC).", "Together these used 60 vCPU-minutes."]}}